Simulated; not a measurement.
{"formula": "V4As3", "space_group": "Cmcm", "property": "relaxed structure and formation energy", "method": {"name": "r²SCAN", "program": "dft", "known_error": "On magnetic metals in our tests, it missed measured formation enthalpies by 0.08 eV per atom and volumes by 2% on average. Its competing phases and elements may have used any of our builds. Put on one zero, their energies agreed within 0.13 meV per atom in nine of ten, but about one magnetic run in fifty ended in another state."}, "notes": ["A learned potential took the relaxation's first steps, and DFT finished it. No distortion of lower symmetry was looked for, except any that an order of spins or orbitals brings, so the crystal may be unstable against one.", "The hull is built from a list of measured and predicted phases of these elements, in the same method. Most of those were relaxed by a learned potential and then loosely by DFT, which in a few left the potential's cell as it was.", "In our tests the cohesive energies of 22 transition metals missed by 0.4 eV per atom on average, and a compound carries its elements' errors in proportion.", "The states at the Fermi level are averaged over about 0.1 eV.", "A label such as V1 counts that element's sites, in the structure's order.", "The formation energy is relative to bcc V and black As (not its usual form).", "A real form can lie above another if it is made at high pressure or temperature. DFT can also misrank two forms, as r²SCAN puts rutile above anatase, and hcp Co above bcc.", "r²SCAN can give a metal moments that are too large, or that the real one lacks, and can choose the wrong order."], "structure": {"cell": {"a": 3.369, "b": 13.831, "c": 18.453}, "sites": [["V", "4a", 0, 0, 0], ["V", "4c", 0, 0.0587, 0.25], ["V", "8f", 0, 0.2634, 0.164], ["V", "8f", 0, 0.3397, 0.5292], ["V", "8f", 0, 0.464, 0.1149], ["As", "4c", 0, 0.4197, 0.25], ["As", "4c", 0, 0.6965, 0.25], ["As", "8f", 0, 0.096, 0.1181], ["As", "8f", 0, 0.163, 0.5758]], "relaxed_in": "r²SCAN", "before_relaxation": {"source": "a calculated one from the Materials Project", "space_group": "Cmcm", "cell": {"a": 3.394, "b": 13.695, "c": 18.02}, "sites": [["V", "4a", 0, 0, 0], ["V", "4c", 0, 0.0584, 0.25], ["V", "8f", 0, 0.2665, 0.1632], ["V", "8f", 0, 0.3365, 0.528], ["V", "8f", 0, 0.4652, 0.1166], ["As", "4c", 0, 0.4186, 0.25], ["As", "4c", 0, 0.697, 0.25], ["As", "8f", 0, 0.0981, 0.1176], ["As", "8f", 0, 0.16, 0.5757]]}}, "values": {"formation_energy_eV_per_atom": -0.606, "energy_above_hull_meV_per_atom": 23, "cohesive_energy_eV_per_atom": 4.51, "band_gap_eV": 0.0, "states_at_fermi_level_per_eV_per_atom": 0.51, "unenhanced_sommerfeld_coefficient_mJ_per_K2_per_mol_of_atoms": 1.2, "density_g_per_cm3": 6.62, "volume_Å3_per_atom": 15.35, "magnetic_order": "antiferromagnetic", "kind_of_order_is_decided_in_this_method": true, "net_moment_μB_per_formula_unit": 0.0, "dimensions_of_bonding": 3, "is_polar": false, "nearest_neighbours_Å": {"V–As": 2.47}, "neighbours": {"V1": "4 As (2 at 2.55 and 2 at 2.65 Å) and 8 V (4 at 2.75 and 4 at 2.84 Å)", "V2": "6 As (2 at 2.49, 2 at 2.54 and 2 at 2.56 Å) and 8 V (2 at 3.25, 4 at 3.28 and 2 at 3.37 Å) [VAs₆ octahedron, angles 81 to 99°]", "V3": "6 As at 2.47 to 2.68 Å and 7 V at 2.92 to 3.37 Å [VAs₆ octahedron, angles 83 to 99°]", "V4": "5 As (2 at 2.51, 2 at 2.57 and 1 at 2.59 Å) and 10 V at 2.84 to 3.37 Å", "V5": "5 As (2 at 2.48, 2 at 2.54 and 1 at 2.57 Å) and 9 V at 2.75 to 3.37 Å", "As1": "6 V (2 at 2.56, 2 at 2.57 and 2 at 2.68 Å)", "As2": "6 V (4 at 2.49 and 2 at 2.54 Å)", "As3": "7 V at 2.47 to 2.55 Å", "As4": "8 V at 2.54 to 2.65 Å"}, "lowest_mixture_of_other_formulas": [{"formula": "V3As2", "space_group": "P4/m", "share_of_atoms": 0.714, "formation_energy_eV_per_atom": -0.612, "structure_is_from": "the Materials Project"}, {"formula": "VAs", "space_group": "Cmcm", "share_of_atoms": 0.286, "formation_energy_eV_per_atom": -0.658, "structure_is_from": "the Materials Project"}], "energy_above_that_mixture_meV_per_atom": 19}, "measured": ["Measured on V4As3 (C2/m): volume 15.09 Å³/atom (diffraction)."], "notes_on_the_results": {"notes": ["Through its 4 to 6 As, each V shares faces with 0 to 3 V, edges with 5 to 11 V, and corners with 10 to 16 V (V–As–V 122 to 157°).", "The crystal lies 23 meV per atom above another structure of this formula, a measured one (COD 1527137) in space group C2/m. That structure has a formation energy of −0.629 eV per atom and 15.5 Å³ per atom, and is listed with 14 atoms in its primitive cell. On its own mesh of k-points, that structure's gap is zero in r²SCAN (a full calculation may find another magnetic order, and a gap that differs by about 1 eV).", "The relaxed crystal is itself among the listed phases, one from the Materials Project, and the Materials Project or the COD lists a sample in its space group."]}, "run_times": {"relaxation_and_ground_state": ["The learned potential PET-OMat, first guess at the structure, which DFT may not use (28 atoms): 11 s on 4 vCPUs (AMD EPYC).", "r²SCAN single point, 3 runs (28 atoms, spin-polarised): from 2.0 min (40 k-points) to 4.0 min (160 k-points, light settings) on 16 vCPUs (AMD EPYC), summing to 8.9 min.", "r²SCAN single point, 7 runs (28 atoms, 160 k-points, spin-polarised, light settings): 7.0 to 24 min each on 32 vCPUs, summing to 86 min.", "r²SCAN relaxation, 7 runs (spin-polarised): from 2.0 min (28 atoms, 160 k-points, 8 steps) to 3.1 min (56 atoms, 56 k-points, 7 steps) on 16 vCPUs (AMD EPYC), summing to 17 min.", "r²SCAN single point, 76 runs: from 14 s (28 atoms, 160 k-points, light settings) to 4.9 min (28 atoms, 160 k-points, spin-polarised, light settings) on 16 vCPUs (AMD EPYC), summing to 1.9 h.", "r²SCAN single point, with its SCF unconverged, 5 runs (28 atoms, 160 k-points, spin-polarised, light settings): 9.8 to 16 min each on 16 vCPUs (AMD EPYC), summing to 69 min.", "r²SCAN single point with band energies (56 atoms, 162 k-points, bands at 72 k-points, spin-polarised): 4.8 min on 16 vCPUs (AMD EPYC).", "Together these used 103 vCPU-hours."]}}